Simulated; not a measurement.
{"formula": "Ti2PbC", "space_group": "P6_3/mmc", "property": "phonon spectrum", "method": {"name": "harmonic phonons by finite displacements in r²SCAN", "program": "The DFT code for the forces and phonopy 4.13 for the interpolation, with our own scripts for the force constants and sums", "known_error": "In our tests on crystals that r²SCAN makes metals without moments, the entropy at 298 K was typically 2% from the measured one and at worst 13% too low (13 crystals), the highest optical frequency at Γ, without any longitudinal shift, typically 4% and at worst 14% (14), and the zone's boundary wasn't tested."}, "notes": ["The force constants are from frozen waves at 8 distinct wavevectors, on a superlattice that is at least 12 Å across.", "The electrons are smeared by 0.15 eV, which weakens any anomaly that comes from the Fermi surface.", "The sums over the modes are given whether or not the crystal survives to each temperature, and leave out anharmonicity, thermal expansion and the electrons' part.", "The k-points can move a metal's low modes far: in our tests a denser mesh raised one by half in one metal, and made a large imaginary one real in another.", "An instability that the Fermi surface causes between the calculated wavevectors could be missed, as could a weak one to a uniform strain.", "The Debye temperature is that of a Debye spectrum with the same mean frequency, and can lie far from the usual one, which rests on the sound waves.", "The dispersion's lines are in the reciprocal axes of the conventional cell, and run from Γ up to the wave that doubles the primitive cell. A point with * is interpolated, which is least sure for the lowest branches, and can make a real mode imaginary.", "The vibrations are calculated without spin–orbit coupling, which can shift them with such heavy atoms."], "values": {"has_imaginary_modes": false, "highest_frequency_cm-1": 603, "optical_frequencies_at_gamma_cm-1": [44, 44, 78, 78, 80, 80, 98, 143, 181, 237, 237, 241, 241, 331, 335, 552, 558, 602, 602, 603, 603], "frequencies_at_zone_boundary_cm-1": {"A": [32, 32, 32, 32, 61, 61, 79, 79, 79, 79, 166, 166, 239, 239, 239, 239, 336, 336, 557, 557, 602, 602, 602, 602], "M": [68, 69, 96, 100, 128, 129, 204, 211, 224, 225, 233, 237, 240, 246, 299, 303, 311, 313, 529, 532, 586, 587, 589, 591], "L": [68, 68, 98, 98, 128, 128, 207, 207, 224, 224, 235, 235, 242, 242, 301, 301, 312, 312, 530, 530, 586, 586, 590, 590]}, "dispersion_cm-1": {"(ζ, 0, 0)": {"ζ = 0": [0, 0, 0, 44, 44, 78, 78, 80, 80, 98, 143, 181, 237, 237, 241, 241, 331, 335, 552, 558, 602, 602, 603, 603], "ζ = 1/8*": [40, 46, 50, 65, 67, 88, 98, 104, 129, 141, 146, 174, 239, 241, 249, 251, 332, 332, 553, 555, 599, 599, 600, 601], "ζ = 1/4": [58, 60, 83, 93, 96, 104, 148, 149, 169, 170, 204, 210, 240, 242, 271, 272, 326, 329, 547, 549, 593, 593, 595, 596], "ζ = 3/8*": [66, 67, 95, 98, 120, 123, 188, 192, 195, 204, 237, 240, 240, 244, 291, 292, 318, 319, 536, 537, 589, 589, 589, 591], "ζ = 1/2": [68, 69, 96, 100, 128, 129, 204, 211, 224, 225, 233, 237, 240, 246, 299, 303, 311, 313, 529, 532, 586, 587, 589, 591]}, "(ζ, ζ, 0)": {"ζ = 0": [0, 0, 0, 44, 44, 78, 78, 80, 80, 98, 143, 181, 237, 237, 241, 241, 331, 335, 552, 558, 602, 602, 603, 603], "ζ = 1/6*": [69, 70, 90, 94, 102, 108, 166, 170, 171, 180, 213, 219, 252, 252, 274, 276, 323, 324, 543, 546, 586, 587, 598, 601], "ζ = 1/4": [89, 90, 96, 97, 117, 118, 202, 213, 216, 217, 225, 234, 278, 279, 285, 288, 306, 311, 530, 530, 585, 586, 597, 598], "ζ = 1/3*": [96, 96, 108, 108, 109, 109, 226, 226, 228, 228, 229, 234, 288, 288, 293, 293, 295, 296, 524, 524, 592, 592, 593, 593], "ζ = 1/2": [68, 69, 96, 100, 128, 129, 204, 211, 224, 225, 233, 237, 240, 246, 299, 303, 311, 313, 529, 532, 586, 587, 589, 591]}, "(0, 0, ζ)": {"ζ = 0": [0, 0, 0, 44, 44, 78, 78, 80, 80, 98, 143, 181, 237, 237, 241, 241, 331, 335, 552, 558, 602, 602, 603, 603], "ζ = 1/8*": [9, 9, 16, 43, 43, 78, 78, 80, 80, 94, 146, 180, 237, 237, 241, 241, 332, 335, 552, 558, 602, 602, 603, 603], "ζ = 1/4*": [17, 17, 32, 41, 41, 78, 78, 79, 79, 86, 152, 177, 238, 238, 241, 241, 333, 336, 554, 558, 602, 602, 602, 602], "ζ = 3/8*": [25, 25, 37, 37, 47, 74, 78, 78, 79, 79, 159, 172, 238, 238, 240, 240, 335, 336, 555, 558, 602, 602, 602, 602], "ζ = 1/2": [32, 32, 32, 32, 61, 61, 79, 79, 79, 79, 166, 166, 239, 239, 239, 239, 336, 336, 557, 557, 602, 602, 602, 602]}}, "density_of_states": {"bin_width_cm-1": 40, "percent_of_modes": [0, 8, 16, 5, 7, 14, 10, 11, 3, 0, 0, 0, 0, 8, 15, 1]}, "mean_frequency_cm-1": 286, "mean_frequency_by_element_cm-1": {"Ti": 252, "Pb": 94, "C": 547}, "debye_temperature_of_the_mean_frequency_K": 549, "widest_gap_cm-1": 188, "branch_groups": [{"branches": 18, "range_cm-1": [0, 336], "kinetic_energy_percent": {"Ti": 64, "Pb": 33}}, {"branches": 2, "range_cm-1": [524, 558], "kinetic_energy_percent": {"C": 92}}, {"branches": 4, "range_cm-1": [583, 603], "kinetic_energy_percent": {"C": 93}}], "zero_point_energy_meV_per_atom": 53.2, "vibrational_free_energy_meV_per_atom": {"50 K": 53, "100 K": 50, "200 K": 37, "298 K": 16, "600 K": -89, "1000 K": -285}, "vibrational_entropy_J_per_K_mol_atoms": {"50 K": 2.3, "100 K": 7.5, "200 K": 17.3, "298 K": 25.0, "600 K": 40.7, "1000 K": 53.0}, "isochoric_heat_capacity_J_per_K_mol_atoms": {"50 K": 4.7, "100 K": 10.7, "200 K": 17.5, "298 K": 20.7, "600 K": 23.7, "1000 K": 24.5}, "isochoric_specific_heat_at_298_K_J_per_g_K": 0.262, "mean_on_site_force_constant_N_per_m": {"Ti": 199, "Pb": 118, "C": 219}, "rms_displacement_along_one_axis_at_298_K_Å": {"Ti": 0.063, "Pb": 0.073, "C": 0.068}, "rms_displacement_along_one_axis_at_0_K_Å": {"Ti": 0.04, "Pb": 0.031, "C": 0.053}, "rms_displacement_by_axis_at_298_K_Å": {"Ti": {"c": 0.06, "perpendicular to c": 0.065}, "Pb": {"c": 0.066, "perpendicular to c": 0.076}, "C": {"c": 0.071, "perpendicular to c": 0.066}}}, "structure": {"cell": {"a": 3.216, "c": 13.919}, "sites": [["Ti", "4f", "1/3", "2/3", 0.5774], ["Pb", "2c", "1/3", "2/3", 0.25], ["C", "2a", 0, 0, 0]], "relaxed_in": "r²SCAN", "starting_structure": "a calculated one from the Materials Project"}, "ground_state": {"method": "r²SCAN", "program": "dft", "energy_above_hull_meV_per_atom": 0, "magnetic_order": "none"}, "notes_on_the_results": {"notes": ["The zone's boundary is listed only where a wave doubles the cell. The softest mode there has 80% of its kinetic energy on Pb and 17% on Ti, and moves the atoms mostly perpendicular to c. Pb moves furthest."]}, "run_times": {"this_property": ["r²SCAN single point, 17 runs: from 13 s (8 atoms, 1,024 k-points) to 13 min (16 atoms, 512 k-points) on 4 vCPUs, summing to 49 min.", "r²SCAN single point, 16 runs: from 54 s (16 atoms, 512 k-points) to 5.8 min (32 atoms, 256 k-points) on 16 vCPUs, summing to 48 min.", "phonopy, phonon spectrum and thermal properties from given force constants (8 atoms): 1 s on 4 vCPUs (Intel Xeon).", "phonopy, phonon density of states from given force constants (8 atoms): 2 s on 4 vCPUs (Intel Xeon).", "phonopy, phonon dispersion from given force constants (8 atoms): 1 s on 4 vCPUs (Intel Xeon).", "Together these used 16 vCPU-hours."]}}